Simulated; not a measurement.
{"series": "Nb on In's site in InP, at each charge, as a scatterer of heat", "what_changes": "the charge", "about": "These values are gathered from the members' own records, and the series may have further members that aren't given here. A pair of members is compared in the methods that have both. The methods disagree on it if two put it in opposite orders, each by more than any stated margin, and it's otherwise too close to tell if one is within that margin. Signs are counted likewise. A percentage is null where the mean size is within the margin. Agreement between methods doesn't show that they're right.", "quantities": [{"quantity": "the thermal resistivity that 1e20 defects per cm³ add at 300 K, in m K/kW", "methods_and_checks": ["Each value is from VASP's force constants in that method, our T-matrix for one defect, and phono3py's Boltzmann equation, with our own sum over the three lowest branches. HSE06 and PBEsol take part of their force constants from r²SCAN, so the three aren't independent. Scattering by free carriers is left out, and for dopants that give them the measured added resistivity is typically four times r²SCAN's. For other impurities r²SCAN's is typically off by a factor of 1.6, either way. Both missed our pass mark of 1.5. Defects nearly always lower the conductivity, so the tally of signs says little here."], "members": [{"member": "a charge of +2", "r²SCAN": 23.6, "HSE06": 24.6, "PBEsol": 29.0}, {"member": "a charge of 0", "r²SCAN": 9.35, "HSE06": 8.47, "PBEsol": 13.2}], "agreement": {"all methods": {"on_each_member's_sign": {"agree": 2, "disagree": 0}, "on_each_pair's_order": {"agree": 1, "disagree": 0}}, "HSE06 against r²SCAN": {"on_each_member's_sign": {"agree": 2, "disagree": 0}, "on_each_pair's_order": {"agree": 1, "disagree": 0}, "mean_difference": 0.06, "mean_absolute_difference_as_percent_of_the_mean_size": 5.7, "mean_absolute_difference_in_changes_between_members_as_percent_of_their_mean_size": 13.2}, "PBEsol against r²SCAN": {"on_each_member's_sign": {"agree": 2, "disagree": 0}, "on_each_pair's_order": {"agree": 1, "disagree": 0}, "mean_difference": 4.62, "mean_absolute_difference_as_percent_of_the_mean_size": 28.1, "mean_absolute_difference_in_changes_between_members_as_percent_of_their_mean_size": 10.9}}}, {"quantity": "the fall in the conductivity, as a mean over directions, at 300 K with 1e20 defects per cm³, in per cent", "methods_and_checks": ["Each value is from VASP's force constants in that method, our T-matrix for one defect, and phono3py's Boltzmann equation, with our own sum over the three lowest branches. HSE06 and PBEsol take part of their force constants from r²SCAN, so the three aren't independent. Scattering by free carriers is left out, and for dopants that give them the measured added resistivity is typically four times r²SCAN's. For other impurities r²SCAN's is typically off by a factor of 1.6, either way. Both missed our pass mark of 1.5. Defects nearly always lower the conductivity, so the tally of signs says little here."], "members": [{"member": "a charge of +2", "r²SCAN": 60.0, "HSE06": 63.3, "PBEsol": 60.3}, {"member": "a charge of 0", "r²SCAN": 37.2, "HSE06": 37.3, "PBEsol": 40.9}], "agreement": {"margin": 1.0, "all methods": {"on_each_member's_sign": {"agree": 2, "disagree": 0}, "on_each_pair's_order": {"agree": 1, "disagree": 0}}, "HSE06 against r²SCAN": {"on_each_member's_sign": {"agree": 2, "disagree": 0}, "on_each_pair's_order": {"agree": 1, "disagree": 0}, "mean_difference": 1.7, "mean_absolute_difference_as_percent_of_the_mean_size": 3.5, "mean_absolute_difference_in_changes_between_members_as_percent_of_their_mean_size": 14.0}, "PBEsol against r²SCAN": {"on_each_member's_sign": {"agree": 2, "disagree": 0}, "on_each_pair's_order": {"agree": 1, "disagree": 0}, "mean_difference": 2.0, "mean_absolute_difference_as_percent_of_the_mean_size": 4.1, "mean_absolute_difference_in_changes_between_members_as_percent_of_their_mean_size": 14.9}}}, {"quantity": "the guest's mean stiffness against being moved alone, as a change in per cent from that of the atom that it replaces", "methods_and_checks": ["Each value is from VASP's force constants in that method, our T-matrix for one defect, and phono3py's Boltzmann equation, with our own sum over the three lowest branches. HSE06 and PBEsol take part of their force constants from r²SCAN, so the three aren't independent. Scattering by free carriers is left out, and for dopants that give them the measured added resistivity is typically four times r²SCAN's. For other impurities r²SCAN's is typically off by a factor of 1.6, either way. Both missed our pass mark of 1.5."], "members": [{"member": "a charge of +2", "r²SCAN": 80.0, "HSE06": 78.0, "PBEsol": 83.0}, {"member": "a charge of 0", "r²SCAN": 47.0, "HSE06": 42.0, "PBEsol": 59.0}], "agreement": {"margin": 2.0, "all methods": {"on_each_member's_sign": {"agree": 2, "disagree": 0}, "on_each_pair's_order": {"agree": 1, "disagree": 0}}, "HSE06 against r²SCAN": {"on_each_member's_sign": {"agree": 2, "disagree": 0}, "on_each_pair's_order": {"agree": 1, "disagree": 0}, "mean_difference": -3.5, "mean_absolute_difference_as_percent_of_the_mean_size": 5.5, "mean_absolute_difference_in_changes_between_members_as_percent_of_their_mean_size": 9.1}, "PBEsol against r²SCAN": {"on_each_member's_sign": {"agree": 2, "disagree": 0}, "on_each_pair's_order": {"agree": 1, "disagree": 0}, "mean_difference": 7.5, "mean_absolute_difference_as_percent_of_the_mean_size": 11.8, "mean_absolute_difference_in_changes_between_members_as_percent_of_their_mean_size": 27.3}}}]}